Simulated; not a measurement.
{"formula": "Co2TiGa", "space_group": "Fm-3m", "property": "relaxed structure and ground state", "method": {"name": "r²SCANh", "program": "dft", "in_general": "The crystal is relaxed with density functional theory in a plane-wave PAW code, using r²SCANh, a hybrid of r²SCAN with a tenth of exact exchange, with spin. DFT starts from a learned potential's guess (PET-MAD or PET-OMat) where that lies near the starting structure, and from the starting structure too where the guess goes far. A few collinear magnetic orders are tried wherever a moment survives, and the relaxation keeps the starting symmetry unless such an order lowers it. All this is at 0 K, for perfectly ordered crystals, without zero-point energy, spin–orbit coupling, a Hubbard U or long-range dispersion forces. Here r²SCAN relaxes each crystal first and searches its magnetic orders. r²SCANh then relaxes it again on a coarser k-mesh, and its energy is corrected to the usual mesh by the change that r²SCAN shows between the two. That leaves an error of about 2 meV per atom in an insulator, and up to 20 in a metal. Where both functionals give a crystal no moments and a gap of over 0.15 eV, and r²SCAN shows that the coarser mesh displaces its structure, that is corrected in the same way.", "caveats": ["In a magnetic alloy or element, r²SCANh has several states of the d orbitals, and one of lower symmetry may lie below this one. In our tests in HSE06 one did in four of eight such metals, by 0.04 to 0.21 eV per atom.", "The hcp Co that was compared keeps the crystal's symmetry. In our tests in HSE06, a state of its d orbitals with lower symmetry lay up to 0.11 eV per atom below that, though still above fcc Co."]}, "notes": ["In a magnetic alloy or element, r²SCANh has several states of the d orbitals, and one of lower symmetry may lie below this one. In our tests in HSE06 one did in four of eight such metals, by 0.04 to 0.21 eV per atom.", "r²SCANh began from r²SCAN's result, and ran on a coarser k-mesh. Its energy is corrected to the usual mesh by the change that r²SCAN shows between the two, which in a metal leaves it uncertain by 5 to 20 meV per atom.", "The hcp Co that was compared keeps the crystal's symmetry. In our tests in HSE06, a state of its d orbitals with lower symmetry lay up to 0.11 eV per atom below that, though still above fcc Co."], "structure": {"cell": {"a": 5.846}, "sites": [["Co", "8c", 0.25, 0.25, 0.25], ["Ti", "4a", 0, 0, 0], ["Ga", "4b", 0.5, 0.5, 0.5]], "relaxed_in": "r²SCANh", "starting_structure": "a measured one from the Crystallography Open Database", "before_relaxation": {"space_group": "Fm-3m", "cell": {"a": 5.848}, "sites": [["Co", "8c", 0.25, 0.25, 0.25], ["Ti", "4a", 0, 0, 0], ["Ga", "4b", 0.5, 0.5, 0.5]]}}, "values": {"volume_Å3_per_atom": 12.48, "density_g_per_cm3": 7.83, "band_gap_eV": 0.0, "magnetic_order": "antiferromagnetic", "net_spin_moment_μB_per_formula_unit": 0.0, "largest_atomic_spin_moment_μB": 1.49}, "measured": ["Measured at an unlisted temperature: a = 5.848 Å (Ooiwa, Journal of the Physical Society of Japan 54, 1581, 1985; COD 1525031). The relaxed volume is 0.1% smaller."], "notes_on_the_results": {"notes": ["Relaxed Co₂TiGa: space group Fm-3m, 4 atoms in the primitive cell, 12.48 Å³ per atom, 7.83 g/cm³", "Neighbours: Co has 4 Ga at 2.53 Å, 4 Ti at 2.53 Å and 6 Co at 2.92 Å. Ti has 8 Co at 2.53 Å and 6 Ga at 2.92 Å. Ga has 8 Co at 2.53 Å and 6 Ti at 2.92 Å.", "Formation energy: −0.535 eV per atom, from ferromagnetic fcc Co (space group Fm-3m; r²SCANh puts this form 136 meV per atom lower than hcp Co), hcp Ti (space group P6_3/mmc) and α-Ga (space group Cmce).", "Magnetism: antiferromagnetic, with no net moment. Spins are opposed in 1/3 of the Co–Co pairs at 2.92 Å and in 2/3 at 4.13 Å. The spins form alternating (100) layers, 2.9 Å apart. The moments within atomic spheres, whose radii are about 0.4 of each atom's shortest bond and so grow with it, are Co ±1.49 μB. This order is the lowest that a search in r²SCAN found from nine collinear starts. In r²SCAN itself, the best order with opposed spins lies 41 meV per Co below parallel spins.", "This order strains the crystal by up to 2.3%, which is averaged out in the structure above.", "r²SCAN had relaxed the crystal to 12.29 Å³ per atom.", "Band gap (r²SCANh): none, so it is a metal."]}, "run_times": {"this_calculation": ["r²SCAN single point, 2 runs (4 atoms, spin-polarised): 2 s (6×6×6 k-mesh) and 20 s (9×9×9 k-mesh, light settings) on 4 vCPUs (AMD EPYC).", "r²SCAN relaxation (4 atoms, 9×9×9 k-mesh, spin-polarised, 5 steps): 19 s on 4 vCPUs (Intel Xeon).", "r²SCAN relaxation, 2 runs (spin-polarised): 15 s (4 atoms, 16×16×16 k-mesh, 4 steps) and 16 s (8 atoms, 392 k-points, 6 steps) on 16 vCPUs (AMD EPYC).", "r²SCAN single point, 13 runs: from 3 s (4 atoms, 9×9×9 k-mesh, light settings) to 60 s (8 atoms, 864 k-points, spin-polarised) on 4 vCPUs, summing to 4.6 min.", "r²SCANh single point, 6 runs (spin-polarised): from 32 s (4 atoms, 432 k-points) to 2.9 min (8 atoms, 216 k-points) on 16 vCPUs, summing to 9.5 min.", "r²SCANh relaxation (8 atoms, 216 k-points, spin-polarised, 4 steps): 5.1 min on 16 vCPUs (AMD EPYC).", "Together these used 4.4 vCPU-hours."]}}